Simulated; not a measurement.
{"formula": "La2Ir4SnAs3", "space_group": "P-4m2", "property": "optical response and colour of a metal", "method": {"name": "r²SCAN", "program": "dft", "known_error": "In our tests on 21 metals, its reflectance near 633 nm missed the measured one by 4 percentage points in the median, but by 19 to 28 in copper, TiN and AuAl₂, and in an earlier test by 38 in VN."}, "notes": ["The spectrum is that of independent particles, without local fields or spin–orbit coupling. The free electrons' damping isn't calculated, but taken as 0.1 eV. The transitions between bands are smeared by 0.1 eV, and their lifetimes, which would smooth peaks and dips, are left out.", "A reflectance is a flat surface's at normal incidence, and the colour is that of its mirror reflection in daylight. They and ε are means over polarisations. The film is free-standing and has that mean ε, and the sunlight is AM1.5G. The sphere is far smaller than the wavelength, and a value for a range is a mean over photon energy. The dip is the lowest clear local minimum from 390 to 750 nm, and its place is only rough.", "r²SCAN misplaces the f levels of La, so the transitions from or to them are unreliable.", "The lowest plasmon is taken as the first energy at which ε₁ rises through zero with an ε₂ under 2, or under 5 if that zero is sharp. The strongest peak of energy loss can lie far higher. Over 8 eV ε₁ often grazes zero, so the plasmon can be many eV wide, and another zero could have counted. Its energy hasn't been tested against measurement."], "structure": {"cell": {"a": 4.257, "c": 10.682}, "sites": [["La", "2g", 0, 0.5, 0.2418], ["Ir", "1a", 0, 0, 0], ["Ir", "1b", 0.5, 0.5, 0], ["Ir", "2g", 0, 0.5, 0.6421], ["Sn", "1c", 0.5, 0.5, 0.5], ["As", "1d", 0, 0, 0.5], ["As", "2g", 0, 0.5, 0.8681]], "relaxed_in": "r²SCAN", "starting_structure": "a calculated one from the Alexandria database"}, "values": {"unscreened_plasma_energy_of_free_electrons_eV": 3.57, "least_unscreened_plasma_energy_over_polarisations_eV": 3.5, "polarisation_of_plasmon_and_onset": "none, as they are those of the mean ε", "lowest_plasmon_eV": 16.03, "interband_onset_eV": null, "reflectance_percent": {"450 nm": 44, "550 nm": 42, "633 nm": 48, "650 nm": 49}, "permittivity_at_633_nm": {"ε1": 2.2, "ε2": 17}, "dip_in_reflectance": {"wavelength_nm": 550, "reflectance_percent": 42}, "interband_ε2": {"0.5 eV": 27, "0.75 eV": 24, "1 eV": 25, "1.25 eV": 22, "1.5 eV": 19, "2 eV": 15, "3 eV": 13, "5 eV": 11}, "colour_CIELAB": {"L*": 72, "a*": 3, "b*": -1, "C*": 3}, "sunlight_absorbed_by_an_opaque_piece_percent": 50, "daylight_through_a_10_nm_film_percent": 30, "width_of_hyperbolic_range_eV": 0.0, "absorption_of_a_small_sphere_in_water_um2_per_um3": {"400 to 700 nm": 14, "700 to 1350 nm": 5.9}, "mean_interband_ε2_from_800_to_2500_nm": 23}, "ground_state": {"method": "r²SCAN", "program": "dft", "energy_above_hull_meV_per_atom": 77, "magnetic_order": "none"}, "notes_on_the_results": {"notes": ["The free electrons' plasma energy is 3.57 eV (3.6 across c and 3.5 along c). The mean ε₁ first rises through zero at 0.82 eV, but with an ε₂ of 26 that is too damped to count as a plasmon. The lowest zero that is sharp, or has little loss, is the plasmon at 16.03 eV.", "The mean ε₂ of the transitions between bands is already over 1 at 0.3 eV, the lowest energy that is looked at, so no onset is given. A clear window, in which it stays under 1 just above the plasmon, is looked for only where the plasmon lies under 5 eV.", "At 633 nm, depending on the polarisation, it reflects 50% across c and 46% along c, a contrast of 4 points.", "The absorption of a small sphere of it in water has no strong, clear peak between 0.5 and 5 eV, but rises to 39 μm² per μm³ by 5 eV. The sphere's plasmon needs ε₁ near −3.5 and a small ε₂.", "From 5.33 eV to 6.84 eV, ε₁ is negative for one polarisation and positive for another, and that is the widest of several such stretches. But to count as hyperbolic it has to be larger in size than ε₂ in both, and no such range is 0.05 eV wide. Within that stretch it comes nearest at 6.20 eV, where ε is 1.6 + 8.9i across c and −1.5 + 8.7i along c."]}, "run_times": {"this_property": ["r²SCAN single point with independent-particle optics (10 atoms, 294 k-points, 147-point k-mesh for the optics, 177 bands, k·p interpolation between the k-points): 2.1 min on 4 vCPUs (AMD EPYC)."]}}